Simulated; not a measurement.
{"what": "Modifying a surface, as before an etch: O replaced by 2 F, on fluorinated monoclinic ZrO₂(001), with 7.5 bridging F per nm²", "coverage": "2 exchanges in the cell, which is 1.9 per nm², or 1/2 for each (1×1) cell of the unreconstructed face", "series": "The coverage changes, through 1, 2, 3, 4 and 6 in the cell.", "method": "Plane-wave PAW DFT in our DFT code, with a smooth cutoff centred on 570 eV, a Γ-centred 2×2 mesh, a dipole correction, and Gaussian smearing of 0.02 eV, extrapolated to zero. Slabs and gases were relaxed in r²SCAN+rVV10. RPBE, rev-vdW-DF2 and HSE06 are single points on the r²SCAN+rVV10 structures and lattice, and of those only rev-vdW-DF2 has dispersion. The cell keeps the untreated lattice, so a modified layer can be strained. Energies have no zero-point, thermal or spin–orbit terms, and none is a barrier. Each slab's energy had a search for lower electronic states, spin-polarised ones included (a lighter one in HSE06). Each gas is the lowest of a few shapes, in each functional's own lowest spin, which needn't be the measured ground state.", "starting_surface": "Zr₃₂F₁₆O₅₆, over 107.3 Å². The slab was cut from the bulk crystal, with 4 trilayers, of which the lowest is held. Water was split on it, at places that were sought with the learned potential PET-MAD and ranked in r²SCAN+rVV10, and each OH was then replaced by F. Its back has the same ending, which is held too.", "search": "Basin hopping with short anneals, on the learned potentials PET-MAD-XS and PET-MAD-S (1.6), which have no spin, tried 7,065 structures, with the added atoms on the surface, in its bonds and beneath it. From the lowest, 200 more were tried on another learned potential. The lowest structures at a lower coverage (repeated at other sites) were also tried here, first on a learned potential. The surface's own atoms could move, but none was added or lost beyond the exchange, which fixes only the net composition. A structure didn't count if a molecule had come off, if two like added atoms had bonded, if one lay among the held atoms, or if it stood over 6 Å above the starting top. DFT calculated 20 of them and relaxed 18, with PET-MAD-S choosing the optimiser's steps. The lowest in this cell needn't be the real surface's form, nor one that it can reach.", "known_errors": "This surface's values haven't been checked against measurements. On elemental metals, r²SCAN+rVV10 overbound 14 measured adatoms by a mean 12% of their bonds (0.41 eV), and RPBE erred by 5%. Against nine measured enthalpies of reactions among main-group gases, the bare electronic energies were off by a mean 2% (0.16 eV) in r²SCAN+rVV10, 8% in RPBE, 5% in rev-vdW-DF2 and 2% in HSE06. Against four of tungsten's fluorides, which also lack spin–orbit coupling, r²SCAN+rVV10 overbound by a mean 7% (0.9 eV). Removal energies haven't been checked against measurements, and aren't etch rates. They can jump by several eV between coverages, with how well the hole heals. Of about 1,600 whose remaining atoms another calculation also reached, a fifth were over 10% lower with the rest in its lowest known form. RPBE's removal energies can be far below the others'. In one test each on Si, TiN and HfO₂, relaxing the slabs in RPBE at its own volume raised them by 1, 5 and 19% (up to 0.65 eV), which closed under a fifth of that difference. A second search, twice as hard and from another seed, ended over 0.05 eV a cell above or below the first in 3 of 78 plain overlayers, and in 33 of 76 rebuilt layers. Those 33 differed by a median 3% of the mean reaction energy (0.04 eV), and four by over 10%. On the same structures and one k-point, VASP differed from our DFT code by a mean 0.7% in both 173 reaction energies (0.01 eV) and 100 removal energies (0.03 eV). Lower structures can still have been missed. A rebuilt layer's shift of levels depends on the structure that its search ended in, which all the methods share. In 76 such layers a second search moved it by a mean 22% (0.24 eV) in r²SCAN+rVV10, and by up to 2 eV, with a change of sign. It moved 78 plain overlayers' shifts by a mean 4%, and seven of those by 0.05 to 0.5 eV.", "lowest_structure_in_r²SCAN+rVV10": "Back bonds broken in the cell, besides those of the atoms that were exchanged: 2 (1 of them to the starting surface's bridging OH, NHₓ or F). Added atoms that lie beneath a neighbour: 0. New bonds among the surface's own atoms: 1 Zr–F and 1 Zr–O. A structure with no broken back bond, and no added atom beneath a neighbour, is within 0.01 eV for each added atom, which is too near to rank.", "reaction_energies_eV (negative is downhill)": [{"reaction": "O(surface) + 2 HF(g) → 2 F(surface) + H₂O(g)", "mean_from_the_starting_surface": {"r²SCAN+rVV10": -1.82, "RPBE": -1.25, "rev-vdW-DF2": -1.59, "HSE06": -1.56}, "methods_on_its_sign": "they agree", "mean_from_1_to_2_in_the_cell": {"r²SCAN+rVV10": -1.77, "RPBE": -1.22, "rev-vdW-DF2": -1.54, "HSE06": -1.52}}, {"reaction": "O(surface) + F₂(g) → 2 F(surface) + 1/2 O₂(g)", "mean_from_the_starting_surface": {"r²SCAN+rVV10": -4.96, "RPBE": -4.28, "rev-vdW-DF2": -4.58, "HSE06": -4.76}, "methods_on_its_sign": "they agree"}], "taking_off_an_atom": {"about": "The energy to take one atom of the surface into the gas, alone or with ligands from within 5 Å. PET-MAD-S ranked up to 12 unlike atoms that have enough within that reach, mostly with only their own and the nearest others, and DFT relaxed what the easiest of those left behind. That had no further search, so each value is an upper bound on its reaction's energy in this cell. A lone atom was taken from a modified site. Bonds and moves are net changes, since a like atom can drop into the hole. Only these products were tried.", "from_this_surface": [{"leaves_as": "ZrF₄(g)", "its_unpaired_electrons_in_r²SCAN+rVV10": 0, "energy_eV": {"r²SCAN+rVV10": 4.66, "RPBE": 1.79, "rev-vdW-DF2": 3.8, "HSE06": 3.36}, "methods_on_the_sign": "they agree", "bonds_cut": {"Zr–O": 3, "Zr–F": 3}, "its_ligands": "It had 4 of its 4 ligands already.", "atoms_tried": 8, "largest_move_of_the_rest_Å": 0.58}]}, "the_modified_layer": {"about": "All in r²SCAN+rVV10, as means over each group. For the surface's own atoms, two numbers are the values before and after the modification. Bonds are judged by distance. A back bond joins two of the starting surface's atoms, other than H and terminal groups, and counts as broken once it's 25% longer or another atom has gone into it. ICOHP (more negative for a stronger covalent bond, and not a bond energy) and the bond order ICOBI come from our DFT code's own, still provisional projection, and compare only between bonds of the same elements. Bader's charges are left out where their basins are in doubt. Löwdin's depend on the projection, and show only trends.", "added_atoms": [{"atoms": "2 F, bonded to 1 Zr", "height_over_those_Å": 1.68, "Bader_charge_e": -0.67, "Löwdin_charge_e": -0.41, "F–Zr": {"length_Å": 1.901, "ICOHP_eV": -6.87, "ICOBI": 0.88}}, {"atoms": "2 F, bonded to 2 Zr", "height_over_those_Å": 1.09, "Bader_charge_e": -0.75, "Löwdin_charge_e": -0.44, "F–Zr": {"length_Å": 2.104, "ICOHP_eV": -3.84, "ICOBI": 0.42}}], "lowest_and_highest_added_atom_over_the_starting_top_Å": [-0.2, 0.75], "mean_distance_to_the_nearest_like_added_atom_Å": {"F": 3.44}, "the_surface's_atoms": [{"atoms": "4 Zr, bonded to 1 F of the added atoms", "rise_Å": -0.03, "Bader_charge_e": [2.7, 2.76], "change_of_Löwdin_charge_e": 0.06, "back_bonds_an_atom": {"before": 6.5, "kept": 5.2, "broken": 0.5, "lost_in_the_exchange": 0.8, "new": {"F": 0.2, "O": 0.2}}, "kept_back_bonds": {"to": "F, O", "length_Å": [2.155, 2.139], "ICOHP_eV": [-3.84, -4.01], "ICOBI": [0.474, 0.497]}}, {"atoms": "1 Zr, bonded to 2 F of the added atoms", "rise_Å": 0.23, "Bader_charge_e": [2.69, 2.8], "change_of_Löwdin_charge_e": 0.12, "back_bonds_an_atom": {"before": 6.0, "kept": 5.0, "lost_in_the_exchange": 1.0}, "kept_back_bonds": {"to": "F, O", "length_Å": [2.117, 2.176], "ICOHP_eV": [-4.13, -3.67], "ICOBI": [0.508, 0.442]}}], "broken_back_bonds_in_the_cell": 2}, "levels_eV": {"about": "The edges are the highest filled and lowest empty levels on the mesh, from the vacuum over the top face. The whole slab's are often states of its untreated back, so the upper half's take only levels with a third or more of their weight above about the starting slab's middle, and can jump by 1 eV or more as a level crosses that share. They are a thin slab's, which may be surface states, and aren't the bulk's ionisation energy or electron affinity.", "edges": {"r²SCAN+rVV10": {"before": {"whole_slab": [-8.14, -3.7], "upper_half": [-8.15, -3.7]}, "after": {"whole_slab": [-8.77, -4.37], "upper_half": [-8.91, -4.38]}}, "HSE06": {"before": {"whole_slab": [-8.92, -3.36], "upper_half": [-8.93, -3.36]}, "after": {"whole_slab": [-9.58, -4.07], "upper_half": [-9.72, -4.07]}}}, "rise_of_the_vacuum_level_over_the_held_atoms'_potential": {"r²SCAN+rVV10": 0.63, "RPBE": 0.61, "rev-vdW-DF2": 0.6, "HSE06": 0.67}}, "other_structures": {"others_that_r²SCAN+rVV10_relaxed_to_within_0.01_to_0.2_eV_a_cell": 5, "some_with_other_sites_or_bonds (which needn't be the next lowest)": [{"r²SCAN+rVV10_energy_above_this_one_eV_a_cell": 0.03, "added_atoms": "2 F bonded to 1 Zr; 2 F bonded to 2 Zr. Broken bonds of the surface's own: 0."}]}, "structure": {"about": "Relaxed in r²SCAN+rVV10, in Cartesian Å, and without its 64 deepest atoms.", "cell": [[10.255, 0.0, 0.0], [0.0, 10.464, 0.0], [0.0, 0.0, 30.0]], "added": ["F 4.51 0.80 13.23", "F 4.58 6.08 13.23", "F 7.75 6.66 12.29", "F 2.20 6.58 12.27"], "others": ["F 2.86 3.87 12.46", "F 7.81 4.10 12.42", "F 2.72 9.14 12.42", "F 7.86 9.18 12.36", "O 7.73 1.44 12.24", "F 2.17 1.35 12.24", "F 0.29 9.51 11.83", "O 0.36 4.30 11.76", "F 5.42 4.13 11.69", "F 5.41 9.35 11.67", "Zr 3.86 5.50 11.56", "Zr 3.84 0.29 11.52", "Zr 9.06 5.33 11.30", "Zr 8.90 0.26 11.29", "Zr 6.84 2.74 11.05", "Zr 1.58 2.95 11.01", "Zr 1.64 8.10 10.95", "Zr 6.82 8.01 10.95", "O 10.20 6.96 10.69", "O 5.16 1.60 10.66", "O 5.17 6.82 10.65", "O 10.24 1.65 10.63", "O 3.20 4.01 9.99", "O 3.21 9.21 9.98", "O 8.37 3.93 9.96", "O 8.31 9.19 9.93", "O 2.74 6.58 9.80", "O 2.78 1.31 9.77", "O 7.87 6.51 9.71", "O 7.87 1.28 9.67", "O 0.82 8.87 9.18", "O 5.99 8.77 9.14", "O 6.00 3.55 9.14", "O 0.85 3.59 9.12", "Zr 4.32 2.41 8.80", "Zr 4.31 7.63 8.79", "Zr 9.44 7.64 8.75", "Zr 9.47 2.39 8.73"]}, "beyond_DFT": {"method": "The RPA is exact exchange and the random-phase approximation's correlation on PBEsol's orbitals, in our DFT code, as single points without spin on the r²SCAN+rVV10 structures, and rSE adds renormalised single excitations. The slabs have one shifted k-point, or 2×2 where that needed a large correction, and 10 Å or more of vacuum, and the response a cutoff of 200 eV, with our DFT code's own corrections for the mesh and that cutoff. A 2×2 mesh moved three such energies by at most 2%, and six with large corrections by 1 to 22% (about 0.02 eV at most). 400 eV moved three on Si(100) by about 1%. These values haven't been checked against measurements.", "k_mesh": "1×1", "reaction": "O(surface) + 2 HF(g) → 2 F(surface) + H₂O(g)", "mean_from_the_starting_surface_eV": {"RPA": -1.54, "RPA+rSE": -1.89}, "doubts": ["rSE may overbind on a metal with an empty d shell: against 13 measured adsorptions on TiO₂ it did so by a mean 29% (0.23 eV), where the plain RPA erred by 8%."]}, "run_times": ["r²SCAN+rVV10 relaxation of the starting surface in our DFT code, with other functionals' single points (104 atoms): 1,384 s on 16 vCPUs (Intel Xeon).", "r²SCAN+rVV10 relaxations of a gas in our DFT code, with other functionals' single points, 5 runs (2 to 5 atoms): 143 to 1,851 s each on 8 vCPUs (AMD EPYC, Intel Xeon).", "relaxations with the treatment undone, on the learned potential PET-MAD-S (1.6): 255 s on 16 vCPUs (AMD EPYC).", "HSE06 single points in our DFT code, from r²SCAN+rVV10's states (104 atoms): 1,161 s on 32 vCPUs (AMD EPYC 9755).", "basin hopping on the learned potentials PET-MAD-XS and PET-MAD-S (1.6), 2 runs (106 atoms): 1,063 to 1,119 s each on 16 vCPUs (Intel Xeon).", "random changes to structures, with no calculation: 7 s on 4 vCPUs (AMD EPYC).", "relaxations with a learned potential, and not DFT, 2 runs (106 atoms): 1 to 12 s each on one shared H100.", "r²SCAN+rVV10 relaxations of a coverage's candidates in our DFT code, with other functionals' single points (106 atoms): 3,173 s on 16 vCPUs (Intel Xeon).", "r²SCAN+rVV10 relaxations of the surfaces that products leave behind, in our DFT code, with other functionals' single points (101 atoms): 785 s on 16 vCPUs (AMD EPYC).", "HSE06 single points in our DFT code, from r²SCAN+rVV10's states (106 atoms): 80 s on one H100.", "the RPA on PBEsol's orbitals, in our DFT code, 3 runs (3 to 106 atoms): 14 to 49 s each on one H100.", "the RPA on PBEsol's orbitals, in our DFT code (2 atoms): 10 s on one H200."]}